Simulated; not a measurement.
{"formula": "LiGdRhSb", "space_group": "F-43m", "property": "Mössbauer parameters", "of": {"nucleus": "155Gd"}, "method": {"name": "r²SCAN", "program": "dft", "known_error": "In our tests its isomer shifts missed 17 measured ones by 0.02 mm/s on average, of a range of 0.7."}, "notes": ["The parameters are for atoms at rest. Velocities are for the γ ray of 86.5 keV. The coupling is eQVzz, for the ground level's tabulated quadrupole moment Q of +1270 mb (Stone, IAEA, INDC(NDS)-0833, 2021).", "The isomer shift is against a source in SmPd₃, from the density at the nucleus by a straight line that is fitted to the measured shifts of 17 sites. Thirteen of those sites are in closely related silicides, and none is in an oxide. In our tests on three metals, Vzz was 0.4 to 1.6 times the measured one.", "Spin–orbit coupling is left out, which can move the gradients at and beside Gd and Sb. In our tests it moved some heavy elements' by next to nothing, and Bi's in Bi₂Se₃ by over half.", "The gradients are those of the magnetic state, whose order, uneven filling of the orbitals or slight distortion can give a site a gradient or an asymmetry that the structure's symmetry forbids.", "The remaining notes are on the crystal's structure and ground state.", "r²SCAN can choose the wrong magnetic order, or give one to a crystal that really has none."], "caution": "The crystal's structure or ground state is in some doubt; see the notes after the results.", "values": {"sites": {"Gd": {"isomer_shift_mm_per_s": 0.35, "quadrupole_coupling_mm_per_s": -0.02, "Vzz_1e21_V_per_m2": -0.04, "asymmetry": 0, "Vzz_axis": "along ⟨111⟩ (along its bonds to Li and Rh)"}}}, "structure": {"cell": {"a": 6.657}, "sites": [["Li", "4a", 0, 0, 0], ["Gd", "4c", 0.25, 0.25, 0.25], ["Rh", "4b", 0.5, 0.5, 0.5], ["Sb", "4d", 0.75, 0.75, 0.75]], "relaxed_in": "r²SCAN", "starting_structure": "a calculated one from the Alexandria database"}, "ground_state": {"method": "r²SCAN", "program": "dft", "energy_above_hull_meV_per_atom": 46, "magnetic_order": "antiferromagnetic"}, "notes_on_the_results": {"notes": ["No hyperfine field is given, since in our tests at Eu and Gd its contact part was 3 to 8 times the whole measured field.", "The structure's symmetry would allow no gradient at Gd, but the magnetic order, or a distortion too slight to be shown, breaks that symmetry.", "The remaining notes are on the crystal's structure and ground state.", "Without spin–orbit coupling, a narrow gap in r²SCAN of a compound of Sb, Te, Hg or Tl can be too wide as well as too narrow."]}, "run_times": {"this_property": ["r²SCAN single point with electric field gradients (8 atoms, 256 k-points, spin-polarised): 60 s on 4 vCPUs (Intel Xeon)."]}}